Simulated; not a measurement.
{"formula": "MnSnSb", "space_group": "Fmmm", "property": "magnetocrystalline anisotropy and orbital moments", "method": {"name": "r²SCAN with spin–orbit coupling, in the projected form, by second variation, summed by tetrahedra", "program": "dft", "known_error": "On 20 ferromagnetic metals in our tests, given their measured structures and orders, it had the measured easy direction for 16 and the anisotropy constant within a factor of two for 10, but another order can reverse its sign. r²SCAN has no unique form for spins that can tilt. On 60 random magnets with small cells, in the DFT code but with smearing, older PAW data and coarser k-meshes, the spin–orbit part in its multicollinear form, which we trust less, differed from the projected form's by a median of 21%, and had the other sign for 6. In the projected form, second variation came within 10% of self-consistent runs for 56 of the 58 of those that had both."}, "notes": ["The anisotropy is for 0 K, and includes the dipolar energy. We haven't tested the orbital moments against measurements.", "The remaining notes are on the crystal's structure and ground state.", "r²SCAN puts grey tin, the reference for Sn, about 0.1 eV per atom too far below white tin, the metal (against the real difference in Mehl et al., arXiv:2010.07168). So a metal's formation energy can be about 0.1 eV too high for each Sn atom, as our fit to measured intermetallics also finds, with a wide scatter. That changes its energy above the hull only where elemental Sn is a competing phase.", "r²SCAN can give a metal moments that are too large, or that the real one lacks, and can choose the wrong order.", "r²SCAN's large moments on Mn made several metals' volumes over 5% too large in our tests."], "caution": "The crystal's structure or ground state is in some doubt; see the notes after the results.", "structure": {"cell": {"a": 5.825, "b": 9.179, "c": 9.712}, "sites": [["Mn", "8f", 0.25, 0.25, 0.25], ["Sn", "8h", 0, 0.1649, 0], ["Sb", "8i", 0, 0, 0.3403]], "relaxed_in": "r²SCAN", "starting_structure": "a calculated one, made by putting other elements into a structure from the Materials Project or the Crystallography Open Database and relaxing it with the learned potential PET-OMat"}, "values": {"anisotropy_constant_MJ_per_m3": 1.97, "anisotropy_energy_meV_per_magnetic_atom": 0.8, "easy_axis": "c", "hard_axis": "a", "direction_is_clear_of_the_k_point_error": true, "orbital_moments_μB": {"spins along c": {"Mn": 0.042}, "spins along b": {"Mn": 0.029}}}, "ground_state": {"method": "r²SCAN", "program": "dft", "energy_above_hull_meV_per_atom": 175, "magnetic_order": "antiferromagnetic"}, "notes_on_the_results": {"notes": ["In the calculated order, spins are opposed in all of the Mn–Mn pairs at 2.91 Å. The real crystal's pattern can be another.", "Spin–orbit coupling is added to the collinear state by second variation. In r²SCAN the spin moments within atomic spheres are Mn ±3.76 μB.", "The easiest direction is c. Spins along b cost 0.80 meV per magnetic atom more, and along a, the hardest, 0.90. The barrier between the first two is K = 1.97 MJ/m³, to within about 0.19 from the k-points and how they are summed.", "In meV per magnetic atom, the energy along b less that along c is made of +0.72 from spin–orbit coupling in second variation with smearing, +0.08 from removing the smearing and +0.00 from the dipolar fields between the atoms (without a sample's shape). Half the change in each element's spin–orbit energy is Mn +0.16, Sn −0.38, Sb +0.96. That splits what two elements cause together equally between them, and would add up to the first part if second order were exact.", "Orbital moments are means over a site's atoms, projected on orthogonalised (Löwdin) atomic orbitals, in second variation, and positive where parallel to the atom's spin.", "The dipolar part is summed over the spin density of the run without spin–orbit coupling. It leaves out each atom's field on itself, taking an atom to be all the points that lie nearest to it.", "In its projected form, r²SCAN sees the spin density only along the direction that is being tested, so a tilt of the spins away from that direction has no exchange field.", "The finest k-mesh has 9,261 points. The directions' energies are summed on it by tetrahedra, which have no smearing but converge more slowly with the k-mesh. The density, the spin and orbital moments and the elements' shares have a Gaussian smearing of 0.1 eV. The PAW data and the cutoff, of 528 eV, are the defaults of the DFT code.", "The remaining notes are on the crystal's structure and ground state.", "Against the structure on which the magnetic orders were first compared, the lowest one's relaxation strains the crystal by up to 3.6%."]}, "run_times": {"this_property": ["r²SCAN single point (6 atoms, 7×7×7 k-mesh, spin-polarised): 47 s on 4 vCPUs (Intel Xeon).", "NumPy and SciPy, dipolar sum over the spin density: 6 s on 4 vCPUs (Intel Xeon).", "r²SCAN single point with force-theorem magnetic anisotropy, continued from the converged state, 2 runs (6 atoms, 7×7×7 k-mesh, spin-polarised): 7.3 min (14×14×14 k-mesh for the non-self-consistent bands) and 15 min (21×21×21 k-mesh for the non-self-consistent bands) on 4 vCPUs (Intel Xeon).", "Together these used 92 vCPU-minutes."]}}